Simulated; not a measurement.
{"formula": "Gd6BiO12", "space_group": "R-3", "property": "lattice thermal conductivity", "of": {"temperature_K": 600}, "method": {"name": "the phonons' Boltzmann equation with three-phonon, four-phonon and isotope scattering but none by electrons or spins, and wave-like tunnelling between branches, on forces from r²SCAN", "program": "The DFT code, phono3py 4.13 and FourPhonon 1.3, with our own scripts for the force constants", "known_error": "In our test on six metals, against the lattice's part in published calculations that have the electrons' scattering, three came within 15% and three were about 2 to 4 times too high, and four carbides and nitrides that we checked for their high values were 4 to 9 times too high."}, "notes": ["The crystal is taken as perfectly ordered, and any mixing of its elements on one kind of site, as in a solid solution, would usually lower the conductivity, and greatly if their masses differ widely.", "The conductivity is a mean over directions, for the perfect lattice as it is at 0 K, whether or not that survives to this temperature.", "The force constants were fitted to the forces in 74 randomly displaced supercells, without the long-range forces of Born charges, which need a gap.", "The forces are those of the ferromagnetic state that was calculated, at 0 K. Heat that the spins carry is left out, and so is their scattering of phonons. That scattering would lower the lattice's part, above all where the spins are disordered.", "In r²SCAN the crystal has no gap, or one of under 0.1 eV. Heat that electrons carry, which is most of a good metal's, is left out, and so is their scattering of phonons. In our test, InAs, InSb and black phosphorus, whose calculated gaps are under 0.1 eV, came within 13% of their measured conductivities. Cu, TiC and θ-TaN came within 15% of the lattice's part in published calculations that have that scattering, but W was 4 times as high. Al was about 2 to 3.5 times as high as published even without it. TiN, HfN, TaC and NbC, which were checked for their high values, were 4 to 9 times as high as published lattice parts.", "The strongest bonds set the cubic forces' share, which says little of a loosely held atom.", "The carriers' medians are weighted by the heat that each mode carries, and that of the free path needn't be the product of the other two. These medians follow whichever modes still carry the heat, so more scattering can raise them.", "Branches are counted from the lowest at each wavevector.", "The phonons' mesh has 375 wavevectors, and a listed mode's share of the heat is that of all its equivalent wavevectors together. The modes nearest Γ also stand for the longer waves that the mesh misses, so their shares, and those of the lowest frequencies, depend on the mesh.", "Tunnelling between branches is in the conductivity, and is left out of the shares of the heat and of the medians.", "The grains' walls are taken to scatter every phonon. The values by axis within one grain have the bulk crystal's tunnelling.", "The heat capacity and the diffusivity too are the vibrations' alone.", "The supercells' electrons are smeared by 0.2 eV, which weakens any anomaly that comes from the Fermi surface.", "Wavevectors q are in the reciprocal axes of the conventional cell.", "The vibrations are calculated without spin–orbit coupling, which can shift them with such heavy atoms.", "The remaining notes are on the crystal's structure and ground state.", "Without a U, r²SCAN can turn an insulating oxide or halide with moments into a metal.", "r²SCAN can choose the wrong magnetic order in a metal."], "caution": "Some of these results are doubtful; see the notes after them.", "values": {"conductivity_W_per_m_K": 2.9, "conductivity_by_axis_W_per_m_K": {"a": 2.8, "b": 2.8, "c": 3.1}, "isotopically_pure_conductivity_W_per_m_K": 2.9, "conductivity_in_100_nm_grains_W_per_m_K": 2.3, "conductivity_by_axis_within_one_100_nm_grain_W_per_m_K": {"a": 2.3, "b": 2.3, "c": 2.5}, "frequency_below_which_heat_is_carried_in_100_nm_grains_cm-1": {"50%": 62, "90%": 164}, "percent_of_heat_by_the_lowest_three_branches_in_100_nm_grains": 71, "lattice_thermal_diffusivity_mm2_per_s": 1.1, "isochoric_heat_capacity_MJ_per_m3_K": 2.73, "heat_carriers": {"median_free_path_nm": 20, "median_speed_km_per_s": 2.7, "median_lifetime_ps": 6.8, "percent_of_heat_capacity_that_carries_half_the_heat": 0.68}, "frequency_below_which_heat_is_carried_cm-1": {"50%": 54, "90%": 136}, "percent_of_heat_by_frequency_cm-1": {"0 to 50": 44, "50 to 100": 38, "100 to 150": 9, "150 to 200": 1, "200 to 250": 0, "250 to 300": 1, "300 to 350": 2, "over 350": 4}, "percent_of_heat_by_branch": {"1": 28, "2": 23, "3": 27, "4": 3, "5": 1, "6": 1, "7 to 57": 18}, "modes_that_carry_the_most_heat": [{"branch": 3, "at": "q = (1/5, 0, 0)", "equivalent_wavevectors": 6, "frequency_cm-1": 41, "speed_km_per_s": 5.2, "lifetime_ps": 12, "percent_of_heat": 6.2}, {"branch": 1, "at": "q = (1/5, 0, 0)", "equivalent_wavevectors": 6, "frequency_cm-1": 21, "speed_km_per_s": 2.7, "lifetime_ps": 43, "percent_of_heat": 5.7}, {"branch": 3, "at": "q = (0, 1/5, 1/5)", "equivalent_wavevectors": 6, "frequency_cm-1": 54, "speed_km_per_s": 4.9, "lifetime_ps": 10, "percent_of_heat": 4.0}, {"branch": 3, "at": "q = (0, 0, 1/5)", "equivalent_wavevectors": 2, "frequency_cm-1": 39, "speed_km_per_s": 5.4, "lifetime_ps": 22, "percent_of_heat": 3.9}, {"branch": 3, "at": "q = (1/5, 0, 1/5)", "equivalent_wavevectors": 6, "frequency_cm-1": 54, "speed_km_per_s": 4.9, "lifetime_ps": 8.5, "percent_of_heat": 3.2}, {"branch": 2, "at": "q = (1/5, 0, 0)", "equivalent_wavevectors": 6, "frequency_cm-1": 22, "speed_km_per_s": 2.8, "lifetime_ps": 21, "percent_of_heat": 3.1}, {"branch": 1, "at": "q = (1/5, 0, 1/5)", "equivalent_wavevectors": 6, "frequency_cm-1": 28, "speed_km_per_s": 2.7, "lifetime_ps": 25, "percent_of_heat": 2.9}, {"branch": 2, "at": "q = (1/5, 0, 1/5)", "equivalent_wavevectors": 6, "frequency_cm-1": 31, "speed_km_per_s": 3.0, "lifetime_ps": 15, "percent_of_heat": 2.1}], "heat_capacity_weighted_anharmonic_linewidth_percent_of_frequency": 4.5, "cubic_forces_at_classical_thermal_displacements_percent_of_harmonic": 25, "four_phonon_percent_of_heat_carrying_phonons_scattering": 8, "tunnelling_percent_of_conductivity": 19}, "structure": {"cell": {"a": 10.024, "c": 9.479}, "sites": [["Gd", "18f", 0.0464, 0.2571, 0.6489], ["Bi", "3a", 0, 0, 0], ["O", "18f", 0.0348, 0.2225, 0.3997], ["O", "18f", 0.0419, 0.2001, 0.8891]], "relaxed_in": "r²SCAN", "starting_structure": "a guess, made by putting other elements into another crystal's structure, and relaxing or resizing it with learned potentials"}, "ground_state": {"method": "r²SCAN", "program": "dft", "energy_above_hull_meV_per_atom": 4, "magnetic_order": "ferromagnetic"}, "notes_on_the_results": {"notes": ["Its phonons live so long that scattering by electrons, which is left out, may well dominate. So the conductivity may be several times too high, and fall too fast with temperature.", "The conductivity would be 8% higher without four-phonon scattering, and unchanged in the relaxation-time approximation.", "Our own correction for the longest sound waves, which phono3py's mesh samples poorly, gives 13% of the conductivity.", "Tunnelling isn't calculated again for the mean values without four-phonon scattering, with one isotope of each element and in grains, but is held at 0.56 W/(m K).", "By the fitted force constants, the lowest optical mode at Γ is 97 cm⁻¹, with 95% of its kinetic energy on Gd; and the lowest mode of the waves that double the cell, at q = (1/2, 0, 1/2), is 64 cm⁻¹, moving the atoms mostly perpendicular to c, with 66% of its kinetic energy on Gd, 24% on Bi and 10% on O.", "At 600 K its phonons are strongly damped. Heat then also shifts their frequencies, which is left out, and can change the value by a third or more.", "A separate calculation of its harmonic spectrum, by frozen waves, found no imaginary mode at its own wavevectors.", "The remaining notes are on the crystal's structure and ground state.", "The ground state's Fermi level lies about 0.1 eV below a gap of about 2.1 eV, with 1 hole between them for every 19 atoms."]}, "run_times": {"this_property": ["Drawing of randomly displaced supercells: 2 s on 4 vCPUs (Intel Xeon).", "r²SCAN single point, 78 runs (spin-polarised): from 45 s (57 atoms, 18 k-points) to 6.9 min (95 atoms, 36 k-points) on 16 vCPUs, summing to 2.7 h.", "phono3py and FourPhonon, phonon Boltzmann transport with three-phonon scattering and randomly sampled four-phonon processes, after a fit of force constants to given forces (19 atoms, 375 three-phonon q-points): 5.9 min on 16 vCPUs (AMD EPYC).", "Together these used 45 vCPU-hours."]}}